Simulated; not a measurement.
{"material": "amorphous Al₆₀Hf₂₆Ti₁₄ oxide", "family": "amorphous high-κ oxides", "design": {"base": "Al", "second": "Ti", "second_percent": 14, "third": "Hf", "third_percent": 26, "fourth": null, "fourth_percent": 0, "nitrogen": 0}, "nominal_atomic_percent": {"Al": 22.22, "Hf": 9.63, "O": 62.96, "Ti": 5.19}, "method": "One cell of this glass, which learned potentials quenched from the melt and DFT then relaxed. One cell's values scatter about the glass's. Springs kept the hot anions from pairing. So fast a quench leaves more disorder than a real glass has, and the composition may really crystallise or unmix. VASP then calculated the cells in r²SCAN+rVV10 at one k-point, without spin. A cell counts as relaxed if no force is over 0.15 eV/Å. A learned potential proposes how the ions follow a strain or a field, and directions in which it slides are pinned. That can leave one cell's modulus a fifth too high. The moduli are Voigt's averages, an upper bound. Neighbours are counted within 1.32 times the cation's usual distance to its three nearest anions, and their means are over the cations. The mean bond length averages each kind of bond's median. The formation energy is from the elements' crystals and molecules, whose runs had their own cutoff and k-meshes, with no correction. The electrons' responses are plain r²SCAN's. The spectrum is of independent electrons on a finer mesh, with the empty bands raised by HSE06's shift. Tauc's line is fitted where α is 30,000 to 200,000 per cm, and no gap is given where it ends well below the cells' lowest transitions. The index is at 633 nm, from ε∞ in a finite field, with that spectrum's dispersion.", "check_against_measurements": {"summary": "Against measurements on dense films and bulk glasses of oxides and oxynitrides, this method's mean error, and its root-mean-square error in a change, were: density 1% low and 5% (45 cases); Young's modulus 18% low and 21% (29 cases); index 1% high and 3% (34 cases); dielectric constant κ 3% low and 37% (76 cases); Tauc gap 13% low and 23% (31 cases, and 1 with no value). Over amorphous materials of all sorts, they were 1% high and 2% for 50 bond lengths, and 1% high and 13% for 53 coordination numbers. No formation energy or thermal conductivity was compared.", "properties": {"density": {"bar": "met", "least_change_taken_as_resolved": "12%"}, "Young's modulus": {"bar": "missed, with an error in a change of 21% (23% among films), against a bar of 11% and 64% for predicting no change", "least_change_taken_as_resolved": "26%"}, "refractive index": {"bar": "missed, with an error in a change of 4.1% among films, against a bar of 3.5% and 19% for predicting no change", "least_change_taken_as_resolved": "7%"}, "dielectric constant κ": {"bar": "missed, with an error in a change of 37% (45% among films), against a bar of 15% and 90% for predicting no change", "least_change_taken_as_resolved": "57%"}, "Tauc gap": {"bar": "missed, with an error in a change of 23%, against a bar of 9% and 39% for predicting no change", "least_change_taken_as_resolved": "26%"}, "mean bond length": {"bar": "missed, with an error in a change of 2.7% among films, against a bar of 2% and 22% for predicting no change", "least_change_taken_as_resolved": "4%"}, "mean coordination number": {"bar": "missed, with an error in a change of 13% (15% among films), against a bar of 10% and 69% for predicting no change", "least_change_taken_as_resolved": "17%"}}}, "atoms_in_the_cell": {"Al": 22, "Hf": 10, "O": 63, "Ti": 5}, "density_g_per_cm3": 5.346, "youngs_modulus_gpa": 159.502, "mean_coordination": 5.324, "mean_bond_length_angstrom": 1.953, "formation_energy_ev_per_atom": -3.355, "bulk_modulus_gpa": 132.951, "shear_modulus_gpa": 61.345, "failures": [], "structure_from_the_learned_potential": {"cubic_cell_side_angstrom": 10.399, "positions_angstrom": {"Al": [[3.944, 9.369, 3.339], [9.338, 1.531, 9.612], [2.118, 0.362, 9.21], [4.334, 1.668, 10.333], [5.06, 1.359, 3.235], [4.409, 1.146, 7.454], [3.724, 6.823, 4.273], [8.296, 5.201, 7.047], [7.977, 4.275, 1.853], [10.371, 9.142, 9.866], [7.066, 3.549, 4.382], [0.668, 4.023, 5.629], [1.956, 0.578, 2.16], [7.14, 1.934, 1.268], [6.875, 0.311, 8.21], [0.423, 4.062, 8.537], [0.868, 6.686, 5.392], [5.646, 8.514, 10.382], [0.499, 3.258, 1.283], [2.83, 3.233, 7.744], [2.736, 8.254, 0.578], [2.975, 8.869, 6.583]], "Hf": [[5.946, 6.536, 2.447], [6.2, 4.918, 9.883], [8.298, 9.363, 1.629], [3.206, 4.821, 0.259], [7.683, 7.761, 8.476], [0.64, 8.295, 2.923], [8.304, 6.676, 4.583], [1.503, 6.927, 8.409], [9.703, 9.008, 6.442], [9.619, 6.316, 0.721]], "O": [[8.685, 6.921, 6.652], [9.421, 3.91, 7.306], [7.324, 4.905, 5.647], [6.363, 7.345, 4.294], [10.083, 7.897, 4.733], [2.287, 3.954, 4.786], [8.301, 0.837, 0.52], [3.866, 8.634, 5.077], [0.063, 5.668, 9.392], [10.088, 5.394, 4.854], [4.088, 5.851, 5.859], [8.181, 9.54, 7.599], [7.705, 5.588, 8.622], [7.95, 8.946, 5.166], [9.702, 4.498, 1.697], [4.283, 7.703, 2.783], [8.837, 8.101, 10.313], [6.531, 8.336, 1.526], [8.244, 1.602, 8.221], [2.413, 9.143, 2.149], [7.541, 5.833, 0.952], [8.628, 0.167, 3.185], [0.565, 1.799, 2.264], [4.077, 2.761, 6.576], [7.35, 5.128, 3.299], [7.683, 2.733, 2.782], [5.883, 7.08, 9.351], [1.999, 4.037, 1.477], [1.207, 5.674, 6.82], [0.919, 7.117, 1.31], [6.769, 9.432, 9.456], [7.345, 3.41, 0.357], [5.354, 2.873, 4.119], [1.349, 8.233, 6.48], [10.351, 2.954, 9.947], [2.763, 6.708, 10.089], [5.464, 1.226, 8.942], [5.601, 10.126, 3.806], [2.663, 0.962, 0.531], [4.462, 5.305, 3.543], [10.328, 9.546, 1.264], [4.944, 4.94, 8.276], [5.496, 1.375, 1.479], [4.62, 3.423, 10.371], [0.235, 0.407, 9.18], [9.844, 0.513, 5.87], [1.748, 8.958, 9.645], [3.421, 7.585, 7.744], [4.143, 9.179, 0.203], [5.766, 0.122, 6.689], [1.189, 3.041, 7.139], [3.1, 1.866, 8.807], [0.933, 10.227, 3.74], [8.985, 7.537, 2.572], [3.41, 0.757, 3.224], [6.151, 7.771, 6.905], [10.17, 8.136, 8.342], [2.238, 4.47, 8.876], [10.058, 2.732, 4.863], [4.951, 5.705, 0.909], [3.019, 10.336, 7.488], [7.568, 2.265, 5.567], [1.963, 7.001, 4.047]], "Ti": [[4.874, 6.536, 7.45], [10.024, 1.089, 3.869], [4.008, 4.093, 4.942], [6.223, 9.094, 5.362], [9.013, 2.124, 6.475]]}}, "structure_relaxed_by_dft": {"cubic_cell_side_angstrom": 10.404, "positions_angstrom": {"Al": [[3.941, 9.375, 3.335], [9.344, 1.531, 9.614], [2.126, 0.352, 9.216], [4.338, 1.666, 10.338], [5.063, 1.356, 3.24], [4.411, 1.15, 7.464], [3.737, 6.826, 4.275], [8.298, 5.211, 7.047], [7.983, 4.28, 1.851], [10.375, 9.15, 9.876], [7.071, 3.558, 4.38], [0.68, 4.036, 5.627], [1.952, 0.577, 2.159], [7.146, 1.933, 1.267], [6.879, 0.308, 8.21], [0.413, 4.07, 8.546], [0.874, 6.697, 5.401], [5.644, 8.518, 10.381], [0.504, 3.259, 1.285], [2.826, 3.236, 7.753], [2.733, 8.249, 0.585], [2.981, 8.871, 6.589]], "Hf": [[5.95, 6.539, 2.441], [6.199, 4.919, 9.892], [8.298, 9.364, 1.627], [3.21, 4.821, 0.259], [7.697, 7.768, 8.485], [0.644, 8.304, 2.933], [8.313, 6.691, 4.582], [1.502, 6.939, 8.425], [9.707, 9.012, 6.447], [9.625, 6.322, 0.733]], "O": [[8.69, 6.93, 6.656], [9.413, 3.912, 7.321], [7.333, 4.902, 5.645], [6.356, 7.35, 4.299], [10.099, 7.906, 4.739], [2.295, 3.978, 4.793], [8.307, 0.833, 0.516], [3.871, 8.632, 5.081], [0.051, 5.678, 9.398], [10.089, 5.409, 4.866], [4.103, 5.857, 5.861], [8.175, 9.543, 7.591], [7.689, 5.599, 8.611], [7.962, 8.931, 5.157], [9.712, 4.499, 1.693], [4.282, 7.708, 2.775], [8.846, 8.108, 10.328], [6.532, 8.337, 1.514], [8.252, 1.593, 8.22], [2.413, 9.149, 2.149], [7.548, 5.836, 0.951], [8.641, 0.172, 3.184], [0.561, 1.795, 2.261], [4.075, 2.771, 6.581], [7.351, 5.133, 3.295], [7.687, 2.739, 2.78], [5.894, 7.079, 9.362], [2.008, 4.033, 1.483], [1.204, 5.685, 6.829], [0.926, 7.129, 1.31], [6.773, 9.432, 9.456], [7.354, 3.411, 0.355], [5.358, 2.875, 4.12], [1.349, 8.24, 6.495], [10.353, 2.956, 9.956], [2.765, 6.709, 10.092], [5.476, 1.226, 8.947], [5.601, 10.131, 3.815], [2.661, 0.955, 0.526], [4.475, 5.31, 3.548], [10.335, 9.55, 1.269], [4.916, 4.944, 8.301], [5.5, 1.376, 1.482], [4.626, 3.422, 10.384], [0.237, 0.407, 9.185], [9.843, 0.513, 5.873], [1.743, 8.949, 9.649], [3.42, 7.584, 7.742], [4.136, 9.18, 0.189], [5.765, 0.117, 6.693], [1.185, 3.053, 7.139], [3.11, 1.864, 8.806], [0.94, 10.236, 3.74], [8.997, 7.546, 2.576], [3.41, 0.757, 3.221], [6.155, 7.775, 6.909], [10.16, 8.139, 8.353], [2.227, 4.464, 8.893], [10.076, 2.739, 4.87], [4.952, 5.717, 0.908], [3.03, 10.33, 7.506], [7.582, 2.261, 5.554], [1.972, 7.006, 4.056]], "Ti": [[4.878, 6.541, 7.461], [10.033, 1.087, 3.879], [4.02, 4.096, 4.942], [6.23, 9.088, 5.366], [9.019, 2.131, 6.476]]}}, "run_times": ["melt and quench on the learned potential PET-MAD-S 1.6 (with VASP's single points, to correct its pressure), 6 runs (97 to 100 atoms): 3,604 to 5,855 s each on 4 vCPUs (AMD EPYC, Intel Xeon).", "r²SCAN+rVV10 relaxation in VASP, 6 runs (97 to 100 atoms): 170 to 508 s each on 16 vCPUs (AMD EPYC, Intel Xeon).", "r²SCAN response to a field in VASP, 4 runs (97 to 100 atoms): 574 to 1,824 s each on 16 vCPUs (AMD EPYC).", "r²SCAN+rVV10 force constants in VASP, 4 runs (97 to 100 atoms): 441 to 916 s each on 16 vCPUs (AMD EPYC).", "r²SCAN+rVV10 elastic constants in VASP, 6 runs (97 to 100 atoms): 634 to 1,099 s each on 16 vCPUs (AMD EPYC).", "HSE06 levels in VASP, 4 runs (97 to 100 atoms): 138 to 245 s each on 16 vCPUs (AMD EPYC, Intel Xeon).", "r²SCAN optical spectrum in VASP, 4 runs (97 to 100 atoms): 327 to 1,031 s each on 16 vCPUs (AMD EPYC)."]}